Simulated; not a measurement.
{"formula": "YbPt", "space_group": "Pnma", "property": "relaxed structure and formation energy", "method": {"name": "r²SCAN", "program": "dft", "known_error": "On alloys and other crystals with few anions or none in our tests, it missed measured formation enthalpies by 0.05 eV per atom and volumes by 1.5% on average."}, "notes": ["The values with spin–orbit coupling rest on a further run, with no atom moved and the spins started along c. All the others leave it out.", "The hull is built from a list of measured and predicted phases of these elements, in the same method. Most of those were relaxed by a learned potential and then loosely by DFT, which in a few left the potential's cell as it was.", "In our tests the cohesive energies of 22 transition metals missed by 0.4 eV per atom on average, and a compound carries its elements' errors in proportion.", "The states at the Fermi level are averaged over about 0.1 eV.", "The formation energy is relative to fcc Yb and fcc Pt.", "A real form can lie above another if it is made at high pressure or temperature. DFT can also misrank two forms, as r²SCAN puts rutile above anatase, and hcp Co above bcc.", "r²SCAN binds trivalent Yb too weakly, by about 0.6 eV for each Yb atom beyond its usual error, and divalent YbCl₂ by 0.4, in our tests against measurement. It also puts Yb's filled 4f levels too high, which narrows the gap of a compound of divalent Yb or closes it.", "r²SCAN can give a metal moments that are too large, or that the real one lacks, and can choose the wrong order."], "caution": "Some of these results are doubtful; see the notes after them.", "structure": {"cell": {"a": 7.158, "b": 4.333, "c": 5.603}, "sites": [["Yb", "4c", 0.1807, 0.25, 0.1364], ["Pt", "4c", 0.0412, 0.25, 0.6508]], "relaxed_in": "r²SCAN", "before_relaxation": {"source": "a measured one from the Crystallography Open Database", "space_group": "Pnma", "cell": {"a": 6.805, "b": 4.416, "c": 5.492}, "sites": [["Yb", "4c", 0.185, 0.25, 0.144], ["Pt", "4c", 0.04, 0.25, 0.653]]}}, "values": {"formation_energy_eV_per_atom": -1.194, "energy_above_hull_meV_per_atom": 7, "cohesive_energy_eV_per_atom": 5.05, "band_gap_eV": 0.0, "states_at_fermi_level_per_eV_per_atom": 2.19, "unenhanced_sommerfeld_coefficient_mJ_per_K2_per_mol_of_atoms": 5.15, "density_g_per_cm3": 14.07, "volume_Å3_per_atom": 21.72, "magnetic_order": "antiferromagnetic", "kind_of_order_is_decided_in_this_method": false, "net_moment_μB_per_formula_unit": 0.0, "formation_energy_with_spin_orbit_eV_per_atom": -1.192, "band_gap_with_spin_orbit_eV": 0.0, "states_at_fermi_level_with_spin_orbit_per_eV_per_atom": 2.62, "dimensions_of_bonding": 3, "is_polar": false, "nearest_neighbours_Å": {"Pt–Pt": 2.81, "Yb–Pt": 2.9}, "neighbours": {"Yb": "7 Pt at 2.90 to 3.05 Å", "Pt": "2 Pt at 2.81 Å and 7 Yb at 2.90 to 3.05 Å"}, "shortest_distances_of_other_pairs_Å": {"Yb–Yb": 3.68}, "lowest_mixture_of_other_formulas": [{"formula": "Yb5Pt4", "space_group": "Pnma", "share_of_atoms": 0.75, "formation_energy_eV_per_atom": -1.168, "structure_is_from": "the Materials Project"}, {"formula": "YbPt2", "space_group": "Fd-3m", "share_of_atoms": 0.25, "formation_energy_eV_per_atom": -1.124, "structure_is_from": "the Materials Project"}], "energy_above_that_mixture_meV_per_atom": -37}, "measured": ["Measured at an unlisted temperature: a = 6.805 Å, b = 4.416 Å and c = 5.492 Å (Johnson et al., Journal of the Less-Common Metals 24, 335, 1971; COD 1523928). The relaxed volume is 5.3% larger. In the measured cell, the relaxed fractional coordinates put every atom within 0.06 Å of its measured place.", "Measured: volume 20.63 Å³/atom (diffraction)."], "notes_on_the_results": {"notes": ["DFT reaches this structure both by itself and after a learned potential has taken the relaxation's first steps. No distortion of lower symmetry was looked for, except any that an order of spins or orbitals brings, so the crystal may be unstable against one.", "Its volume ends 5% larger than in the measured structure from which it began, which is beyond the usual error.", "The crystal lies 7 meV per atom above another structure of this formula, one built by analogy with a form of CePt, in space group Cmcm. That structure has a formation energy of −1.201 eV per atom and 21.8 Å³ per atom, and is listed with 4 atoms in its primitive cell. On its own mesh of k-points, that structure's gap is zero in r²SCAN.", "The relaxed crystal is itself among the listed phases, one from the Materials Project, and the Materials Project or the COD lists a sample in its space group.", "The magnetic order is undecided, since the lowest states are too close to rank with confidence.", "Spin–orbit coupling's change in the states at the Fermi level is so large that it may come from a sharp peak in the density of states, and is then unreliable.", "Spin–orbit coupling takes its largest spin moment from 0.41 to 0.28 μB."]}, "run_times": {"relaxation_and_ground_state": ["r²SCAN single point, 7 runs (8 atoms): from 25 s (240 k-points, light settings) to 4.3 min (240 k-points, spin-polarised, light settings) on 4 vCPUs (AMD EPYC), summing to 15 min.", "r²SCAN single point, 13 runs (spin-polarised): from 45 s (16 atoms, 120 k-points, light settings) to 64 min (16 atoms, 144 k-points, light settings) on 16 vCPUs, summing to 1.8 h.", "r²SCAN single point (32 atoms, 72 k-points, spin-polarised, light settings): 2.1 h on 32 vCPUs (Intel Xeon).", "r²SCAN relaxation, 3 runs (8 atoms, spin-polarised): from 75 s (90 k-points, 5 steps) to 3.2 min (200 k-points, 7 steps) on 16 vCPUs (AMD EPYC), summing to 6.4 min.", "r²SCAN single point, with its SCF unconverged (32 atoms, 72 k-points, spin-polarised, light settings): 15 min on 16 vCPUs (AMD EPYC).", "r²SCAN single point with band energies (16 atoms, 240 k-points, bands at 199 k-points, spin-polarised): 8.2 min on 16 vCPUs (AMD EPYC).", "r²SCAN single point with density of states (16 atoms, 64 k-points, 512-point k-mesh for the density of states, spin-polarised): 2.0 min on 16 vCPUs (AMD EPYC).", "r²SCAN+SOC single point with density of states (16 atoms, 64 k-points, 512-point k-mesh for the density of states): 26 min on 16 vCPUs (AMD EPYC).", "Together these used 112 vCPU-hours."]}}